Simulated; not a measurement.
{"formula": "Cu3VTe4", "space_group": "P-43m", "property": "point defect", "of": {"defect": "V vacancy"}, "method": {"name": "HSE06 supercell at one k-point, with the atoms held where r²SCAN+rVV10 left them after a search in PBEsol, and corrected for its size", "program": "VASP 6.6.1, with our DFT code for the band gap and the permittivities, and pydefect 0.10.1 for the correction", "known_error": "This sort of defect wasn't checked systematically, but donors' levels deeper than 0.1 eV were 0.3 eV from measured ones on average, and anion vacancies' 0.5 eV."}, "notes": ["Charges from +1 to −5 were calculated, in a supercell of 48 atoms whose images lie 10.1 Å apart. There, at one mean-value k-point, away from Γ, VASP relaxed 37 defect structures with PBEsol, and then, with r²SCAN+rVV10, the best at each charge that the defect held. A relaxation stops, often at its first step in the second functional, once it is predicted to gain under 4 meV more in the first or 8 meV in the second, and that gain is counted. One that runs out of steps may have up to 50 meV left. The size correction (after Kumagai and Oba) uses a static permittivity of 11.4.", "Each charge's spin was chosen at a k-point that splits degenerate levels, and in PBEsol unless another came close there, so a higher one may be the true one.", "The remaining notes are on the crystal's structure and ground state.", "r²SCAN+rVV10 puts Cu's and Ag's filled d levels too high, so such a compound's gap is typically 0.6 to 1.1 eV too narrow, and can close."], "caution": "Some of these results are doubtful; see the notes after them.", "structure": {"cell": {"a": 5.846}, "sites": [["Cu", "3c", 0, 0.5, 0.5], ["V", "1b", 0.5, 0.5, 0.5], ["Te", "4e", 0.2467, 0.2467, 0.2467]], "relaxed_in": "r²SCAN+rVV10", "starting_structure": "a calculated one from the Materials Project"}, "values": {"host_band_gap_eV": 1.1, "stable_charges": null, "transition_levels": [{"charges": "0/-1", "above_valence_band_eV": null, "below_conduction_band_eV": null}, {"charges": "-1/-2", "above_valence_band_eV": null, "below_conduction_band_eV": null}]}, "ground_state": {"method": "r²SCAN+rVV10", "program": "our DFT code", "energy_above_hull_meV_per_atom": 0, "magnetic_order": "none"}, "notes_on_the_results": {"notes": ["VASP then ran HSE06 on five of the defect's structures and on the perfect cell, with the atoms held. Those are the states that were stable in r²SCAN or might become so, and the hybrid hasn't tested any other charge. The valence-band top is the perfect cell's highest level, moved by r²SCAN's step from its k-point to the true top, and the gap of 1.1 eV is HSE06's by our DFT code. These values leave out spin–orbit coupling, which narrows the ground state's gap by 0.09 eV.", "As the Fermi level rises through the gap, the defect's charge seems to go from 0 to −1, then −2. (0/−1) isn't settled, and came out 0.29 eV above the valence-band top and 0.81 eV below the conduction-band bottom. (−1/−2) isn't settled, and came out 0.53 eV above the valence-band top and 0.56 eV below the conduction-band bottom. No positive state was found to be stable in the gap (though the crossing (+1/0) lies only 0.11 eV inside the valence band).", "Counting from the valence-band top, the study from r²SCAN+rVV10's energies, in the same gap, has (+1/0) at 0.22 eV; (0/−1) at 0.53 eV; (−1/−2) at 0.80 eV.", "At a charge of −2, with three unpaired electrons and 54% of the atoms' spin on five V, its 4 nearest Te (at first 2.56 Å away) move about 0.05 Å inwards, and its 6 nearest Cu (at first 2.92 Å away) move by under 0.05 Å on average. At a charge of −1, with two unpaired electrons and 56% of the atoms' spin on five V, its 4 nearest Te (at first 2.56 Å away) move about 0.1 Å inwards, and its 6 nearest Cu (at first 2.92 Å away) move by under 0.05 Å on average. At a charge of 0, with one unpaired electron and 63% of the atoms' spin on five V and one Te, its 4 nearest Te (at first 2.56 Å away) move about 0.1 Å inwards, and its 6 nearest Cu (at first 2.92 Å away) move by under 0.05 Å on average.", "At a charge of −3 or above, the vacancy's holes can bond the anions around it in many ways. So further starting structures brought those anions together, or moved one towards the empty site. The most promising new structures, if any, were also relaxed in r²SCAN+rVV10, and count where it finds them clearly lower. A still lower one isn't ruled out. At a charge of 0, −1 and −2 the host's own atoms have taken moments in the hybrid, which the runs without spin lack. That can make it far too stable, so these levels and energies can't be trusted.", "The study in r²SCAN has these doubts, which the hybrid hasn't tested. With the Fermi level at the conduction-band bottom, Cu on V's site and a distant vacancy of Cu together cost 0.6 eV less, so there this vacancy may turn into such a pair."]}, "run_times": {"this_property": ["Our DFT code, r²SCAN single point, 2 runs (8 atoms): 5 s (54 k-points) and 9 s (256 k-points) on 4 vCPUs (Intel Xeon).", "Our DFT code, r²SCAN single point with band energies (8 atoms, 108 k-points, bands at 51 k-points): 8 s on 16 vCPUs (Intel Xeon).", "Our DFT code, r²SCAN single point with band energies, 2 runs (8 atoms): 7 s (108 k-points, bands at 44 k-points) and 7 s (5×5×5 k-mesh, bands at 4 k-points) on 4 vCPUs.", "Our DFT code, HSE06 single point with band energies (8 atoms, 5×5×5 k-mesh, bands at 4 k-points): 96 s on 16 vCPUs (AMD EPYC).", "Our DFT code, HSE06 single point (8 atoms, 5×5×5 k-mesh): 23 s on 16 vCPUs (AMD EPYC).", "Our DFT code, r²SCAN DFPT Γ-point phonons, permittivity and Born charges with their ground state (8 atoms, 108 k-points, further k-points of its own for the field's response): 1.8 min on 4 vCPUs (Intel Xeon 6975P-C).", "pydefect, finite-size charge corrections, 51 runs: 1 to 4 s each on 4 vCPUs, summing to 2.2 min.", "Its runs, timed or not, include those on the perfect crystal, and the semilocal search for the defect's structures."]}}